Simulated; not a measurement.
{"formula": "Li2O2", "space_group": "P4_2/mnm", "property": "lattice thermal conductivity", "of": {"temperature_K": 600}, "method": {"name": "the phonons' Boltzmann equation by relaxation times, with three-phonon and isotope scattering, and wave-like tunnelling between branches, on forces from r²SCAN", "program": "The DFT code and phono3py 4.13, with our own scripts for the force constants", "known_error": "In our tests near 300 K, some in PBEsol, crystals that were too anharmonic for this method or had imaginary modes came out at 0.3 to 4 times the measured value."}, "notes": ["Wavevectors q are in the reciprocal axes of the conventional cell.", "The remaining notes are on the crystal's structure and ground state.", "The gap in r²SCAN is typically 20 to 30% too narrow, by our tests."], "caution": "Some of these results are doubtful; see the notes after them.", "values": {"conductivity_W_per_m_K": null}, "structure": {"cell": {"a": 4.729, "c": 3.437}, "sites": [["Li", "4f", 0.2365, 0.2365, 0], ["O", "4g", 0.3871, 0.6129, 0]], "relaxed_in": "r²SCAN", "starting_structure": "a calculated one from the Alexandria database"}, "ground_state": {"method": "r²SCAN", "program": "dft", "energy_above_hull_meV_per_atom": 46, "magnetic_order": "none"}, "notes_on_the_results": {"notes": ["The conductivity isn't settled, since the fitted force constants give imaginary phonons, among them a long sound wave of 8i cm⁻¹ at q = (1/11, 1/11, 0) (in the Brillouin zone of P4_2/mnm), moving the atoms mostly perpendicular to c, with 70% of its kinetic energy on O and 30% on Li, which may be the fit's error or a real instability.", "With the imaginary modes simply left out, phono3py gives 6.9 W/(m K) at 600 K, as a mean over directions, with principal values from 5.1 to 11. That is by relaxation times and tunnelling, and without four-phonon scattering. It may be far off, and counts as no value. In our test in DFT, five real crystals with modes of up to 110i cm⁻¹ came out at 0.3 to 1.9 times their measured conductivities.", "A separate calculation of its harmonic spectrum, by frozen waves, found no imaginary mode at its own wavevectors.", "The remaining notes are on the crystal's structure and ground state.", "The crystal lies 46 meV per atom above another structure of this formula, one from the Materials Project in space group P6_3/mmc."]}, "run_times": {"this_property": ["Drawing of randomly displaced supercells: 1 s on 4 vCPUs (Intel Xeon).", "r²SCAN single point, 94 runs: from 7 s (24 atoms, 12 k-points) to 15 s (40 atoms, 16 k-points) on 4 vCPUs (Intel Xeon), summing to 17 min.", "r²SCAN DFPT permittivity and Born charges with their ground state (8 atoms, 175 k-points, further k-points of its own for the field's response): 10 s on 4 vCPUs (Intel Xeon).", "phono3py, harmonic phonons, after a fit of force constants to given forces (8 atoms, 1,573 q-points): 7 s on 16 vCPUs (Intel Xeon).", "phono3py, phonon Boltzmann transport by relaxation times with three-phonon scattering, after a fit of force constants to given forces (8 atoms, 1,573 q-points): 68 s on 16 vCPUs (Intel Xeon).", "Together these used 90 vCPU-minutes."]}}